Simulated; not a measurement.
{"formula": "RbCuBr6", "space_group": "P-1", "property": "band gap", "method": {"name": "HSE06, without phonons or spin–orbit coupling, but for the values that name the coupling", "program": "dft", "known_error": "In our tests on 80 compounds of Cu or Ag, HSE06 missed the measured gap by 0.35 eV on average, and was usually too narrow."}, "notes": ["HSE06's band edges were sought on its k-mesh, at points where the ground state's bands lie at or near their edges, and where its own levels pointed to a narrower gap. So a place that symmetry doesn't fix is usually taken from those bands, and is only rough.", "Coordinates of k are in the reciprocal axes of the conventional cell."], "values": {"band_gap_eV": 0.68, "gap_type": "indirect", "valence_top_at": "near k = (−0.45, 0.18, 0.2)", "conduction_bottom_at": "zone-boundary point k = (0, 0.5, 0)", "least_direct_gap_eV": 0.94, "least_direct_gap_at": "zone-boundary point k = (0, 0.5, 0)", "band_gap_with_spin_orbit_eV": 0.66}, "structure": {"cell": {"a": 5.855, "b": 6.765, "c": 7.954, "alpha": 118.25, "beta": 102.33, "gamma": 107.71}, "sites": [["Rb", "1a", 0, 0, 0], ["Cu", "1f", 0.5, 0, 0.5], ["Br", "2i", 0.0934, 0.4241, 0.8713], ["Br", "2i", 0.3537, 0.3065, 0.5933], ["Br", "2i", 0.3777, 0.8978, 0.7196]], "relaxed_in": "r²SCAN+rVV10", "starting_structure": "a calculated one from the Alexandria database"}, "ground_state": {"method": "r²SCAN+rVV10", "program": "dft", "energy_above_hull_meV_per_atom": 49, "band_gap_eV": 0.14, "magnetic_order": "none"}, "notes_on_the_results": {"notes": ["The gap with spin–orbit coupling is HSE06's, less the 0.02 eV that the coupling takes from the gap in r²SCAN on this structure."]}, "run_times": {"this_property": ["HSE06 single point with band energies, 2 runs (8 atoms, 75 k-points): 23 s (bands at 11 k-points) and 27 s (bands at 7 k-points) on 16 vCPUs (Intel Xeon).", "HSE06 single point (8 atoms, 75 k-points): 15 s on 16 vCPUs (Intel Xeon).", "r²SCAN single point (8 atoms, 36 k-points): 7 s on 4 vCPUs (Intel Xeon).", "r²SCAN single point (8 atoms, 175 k-points): 10 s on 16 vCPUs (Intel Xeon).", "r²SCAN single point with band energies, 2 runs (8 atoms, 96 k-points): 13 s (bands at 279 k-points) and 17 s (bands at 76 k-points) on 16 vCPUs.", "r²SCAN single point with band energies (8 atoms, 96 k-points, bands at 30 k-points): 14 s on 4 vCPUs (Intel Xeon).", "r²SCAN+SOC single point with band energies (8 atoms, 72 k-points, with a search for the band edges over many further k-points): 16 s on 16 vCPUs (Intel Xeon).", "Together these used 34 vCPU-minutes.", "Of these, the runs added for a study of the band edges with spin–orbit coupling (methods run: r²SCAN, r²SCAN+SOC) used 16 vCPU-minutes.", "A calculation may also rest on runs that weren't added for it."]}}